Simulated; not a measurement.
{"series": "The residual resistivity of amorphous Ir–Al", "what_changes": "the share of Al", "about": "These values are gathered from the members' own records, and the series may have further members that aren't given here. A pair of members is compared in the methods that have both. The methods disagree on it if two put it in opposite orders, each by more than any stated margin, and it's otherwise too close to tell if one is within that margin. Signs are counted likewise. A percentage is null where the mean size is within the margin. Agreement between methods doesn't show that they're right.", "quantities": [{"quantity": "the residual resistivity, in µΩ·cm", "methods_and_checks": ["The Kubo–Greenwood formula on plane-wave DFT in VASP, with our own extrapolation from an added scattering rate η to none, in three glasses of about 140 atoms that a learned potential quenched, with their atoms at rest after relaxations by a learned potential and then PBEsol. The cells' scatter leaves a value unsure by several per cent or more, in all the methods alike, so close members' order is unsure. We haven't tested the size of the glass's cell, or the speed of its quench. This method missed its lab check on glasses. r²SCAN (or PBEsol, for one with moments) was off by a factor of 1.5 on average, where our limit for passing is 1.35, against the measured resistivities of 14 amorphous alloys of transition metals with Si, Al or N. It was too low for 12 of them, and sevenfold too low for the richest in Si. It also put two of Ti with Si in the wrong order, among three pairs that differ only in composition. All were of two elements, only one had N, and none had Cu, Ru, Rh, Ir, B, C, O or two transition metals."], "members": [{"member": "20.0 at.% Al", "r²SCAN": 122.0, "PBEsol": 118.0, "LDA": 117.0}, {"member": "35.0 at.% Al", "r²SCAN": 176.0, "PBEsol": 169.0, "LDA": 166.0}, {"member": "50.0 at.% Al", "r²SCAN": 210.0, "PBEsol": 201.0, "LDA": 199.0}, {"member": "65.0 at.% Al", "r²SCAN": 239.0, "PBEsol": 226.0, "LDA": 223.0}, {"member": "75.0 at.% Al", "r²SCAN": 225.0, "PBEsol": 212.0, "LDA": 210.0}, {"member": "80.0 at.% Al", "r²SCAN": 176.0, "PBEsol": 164.0, "LDA": 163.0}], "agreement": {"margin": 10.0, "all methods": {"on_each_member's_sign": {"agree": 6, "disagree": 0}, "on_each_pair's_order": {"agree": 14, "disagree": 0, "too_close_to_tell": 1}}, "PBEsol against r²SCAN": {"on_each_member's_sign": {"agree": 6, "disagree": 0}, "on_each_pair's_order": {"agree": 14, "disagree": 0, "too_close_to_tell": 1}, "mean_difference": -9.67, "mean_absolute_difference_as_percent_of_the_mean_size": 5.1, "mean_absolute_difference_in_changes_between_members_as_percent_of_their_mean_size": 8.6}, "LDA against r²SCAN": {"on_each_member's_sign": {"agree": 6, "disagree": 0}, "on_each_pair's_order": {"agree": 14, "disagree": 0, "too_close_to_tell": 1}, "mean_difference": -11.7, "mean_absolute_difference_as_percent_of_the_mean_size": 6.1, "mean_absolute_difference_in_changes_between_members_as_percent_of_their_mean_size": 9.4}}}]}